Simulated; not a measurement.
{"formula": "Ca2CoPdO5", "space_group": "Cmc2_1", "property": "spontaneous polarisation and its reversal", "method": {"name": "r²SCAN+U (U = 2.3 eV on Co), with a search for a non-polar structure from which the Berry phase could be followed, at 0 K", "program": "The DFT code, with our own scripts for that search", "known_error": "The error of these figures isn't known, since our tests against measurement counted no such run."}, "notes": ["References were sought only in the cell of the crystal's magnetic order. An antipolar order that needs a larger cell wasn't tried, and could lie far lower, even below the crystal.", "The remaining notes are on the crystal's structure and ground state.", "In our tests on oxides, the gap in r²SCAN with a U missed measured ones by 0.5 eV on average, and was about as often too wide as too narrow.", "r²SCAN+U can choose the wrong magnetic order, or give one to a crystal that really has none."], "caution": "Some of these results are doubtful; see the notes after them.", "structure": {"cell": {"a": 3.183, "b": 13.846, "c": 9.478}, "sites": [["Ca", "4a", 0, 0.1113, 0], ["Ca", "4a", 0, 0.1248, 0.4039], ["Co", "4a", 0, 0.4777, 0.2236], ["Pd", "4a", 0, 0.2217, 0.6848], ["O", "4a", 0, 0.079, 0.6523], ["O", "4a", 0, 0.2749, 0.0485], ["O", "4a", 0, 0.2893, 0.32], ["O", "4a", 0, 0.3724, 0.6967], ["O", "4a", 0, 0.4979, 0.4232]], "relaxed_in": "r²SCAN+U (U = 2.3 eV on Co)", "starting_structure": "a calculated one from the Alexandria database"}, "values": {"spontaneous_polarisation_μC_per_cm2": null, "switching_barrier_upper_bound_meV_per_atom": null, "polar_well_depth_upper_bound_meV_per_atom": null, "ideal_switching_field_upper_bound_MV_per_cm": null}, "ground_state": {"method": "r²SCAN+U", "program": "dft", "energy_above_hull_meV_per_atom": 76, "magnetic_order": "antiferromagnetic"}, "notes_on_the_results": {"notes": ["Those differ slightly, which adds to the error of any difference between the runs, and can by itself fail a check.", "No polarisation or barrier is given. The reference is a non-polar structure halfway to the reversed crystal, but its band edges couldn't be found. Each atom is taken straight to a nearby place of its kind in the reversed copy, so routes on which a group turns far, and most on which layers slide, aren't tried.", "Relaxed with its symmetry held, the reference has space group Cmcm, and came out 28.9 meV per atom above the crystal.", "With its own axes and origin, it has a = 3.198 Å, b = 14.259 Å and c = 8.961 Å, with Ca at 8f (0, 0.3825, 0.0296), Co at 4c (0, 0.0122, 0.25), Pd at 4c (0, 0.7284, 0.25), O at 4a (0, 0, 0), O at 4c (0, 0.5882, 0.25), O at 4c (0, 0.8725, 0.25) and O at 8f (0, 0.2243, 0.1096).", "This reference did relax, but we give no depth for the polar well where a calculation on its route failed or is in doubt.", "With a U this crystal's electrons have several states, which weren't searched again in the reference. That could therefore lie lower, so its energy, the well's depth and the field aren't given as values. Where a reference slides back into the crystal, it is relaxed again from a symmetric filling of the orbitals, which can leave it tens of meV per atom too high.", "The remaining notes are on the crystal's structure and ground state.", "The crystal's relaxation moved far from the starting structure."]}, "run_times": {"this_property": ["r²SCAN+U relaxation (36 atoms, 48 k-points, spin-polarised, 8 steps): 62 s on 16 vCPUs (AMD EPYC).", "r²SCAN+U single point (36 atoms, 100 k-points, spin-polarised): 53 s on 16 vCPUs (Intel Xeon).", "r²SCAN+U relaxation (36 atoms, 48 k-points, spin-polarised, 11 steps): 4.2 min on 16 vCPUs (Intel Xeon).", "r²SCAN+U single point (36 atoms, 90 k-points, spin-polarised): 57 s on 16 vCPUs (Intel Xeon).", "r²SCAN+U single point with band energies, 2 runs (36 atoms, 90 k-points, bands at 117 k-points, spin-polarised): 3.5 min each on 16 vCPUs (Intel Xeon).", "r²SCAN+U single point with band energies (36 atoms, 90 k-points, bands at 117 k-points, spin-polarised): 4.3 min on 16 vCPUs (Intel Xeon).", "r²SCAN+U single point with band energies (36 atoms, 90 k-points, bands at 117 k-points, spin-polarised): 6.8 min on 32 vCPUs (Intel Xeon).", "Together these used 8.5 vCPU-hours."]}}